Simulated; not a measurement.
{"formula": "SrGa2Ge2O8", "space_group": "P2_1/c", "property": "point defect", "of": {"defect": "Si on Ga's site", "site": ["Ga", "4e", 0.069, 0.6934, 0.0532]}, "method": {"name": "DD-RSH-CAM supercell at one k-point, with the atoms held where r²SCAN left them after a search in PBEsol, and corrected for its size", "program": "VASP 6.6.1, with our DFT code for the band gap and the permittivities, and pydefect 0.10.1 for the correction", "known_error": "Seventeen donors' levels were 0.19 eV from measured ones on average, but the six deeper than 0.1 eV were 0.4 off and the worst 1.7."}, "notes": ["Charges from +1 to −1 were calculated, in a supercell of 104 atoms whose images lie 12.5 Å apart. There, at one mean-value k-point, away from Γ, VASP relaxed twelve defect structures with PBEsol, and then, with r²SCAN, the best at each charge that the defect held. A relaxation stops, often at its first step in the second functional, once it is predicted to gain under 4 meV more in the first or 8 meV in the second, and that gain is counted. One that runs out of steps may have up to 50 meV left. The size correction (after Kumagai and Oba) uses a static permittivity of 7.0 to 7.6 by axis. Of two sites it is on the one that is lowest at a charge of +1, by 0.00 eV in PBEsol. Its other charges were started only there, and on another site its levels may differ.", "Only the nearest neighbours are listed, so longer bonds may be left out.", "In our tests on nine oxides of Zn, Cd or main-group metals, DD-RSH-CAM's gap was always wider than the measured one, by 0.7 eV on average. So this gap may be too wide, and levels may lie nearer one edge or both than is given.", "The remaining notes are on the crystal's structure and ground state.", "The gap in r²SCAN is typically 20 to 30% too narrow, by our tests."], "caution": "Some of these results are doubtful; see the notes after them.", "values": {"host_band_gap_eV": 7.6, "stable_charges": [1, -1], "further_charges_may_be_stable": true, "transition_levels": [{"charges": "+1/-1", "above_valence_band_eV": 7.06, "below_conduction_band_eV": 0.55}]}, "structure": {"cell": {"a": 8.592, "b": 9.694, "c": 9.214, "beta": 90.51}, "sites": [["Sr", "4e", 0.2499, 0.0869, 0.1152], ["Ga", "4e", 0.069, 0.6934, 0.0532], ["Ga", "4e", 0.4329, 0.0762, 0.7348], ["Ge", "4e", 0.0618, 0.0799, 0.7428], ["Ge", "4e", 0.4411, 0.6986, 0.0575], ["O", "4e", 0.0166, 0.0789, 0.3089], ["O", "4e", 0.0666, 0.6271, 0.6183], ["O", "4e", 0.0697, 0.1976, 0.6001], ["O", "4e", 0.2448, 0.075, 0.8292], ["O", "4e", 0.2614, 0.6348, 0.0022], ["O", "4e", 0.4243, 0.1981, 0.5843], ["O", "4e", 0.433, 0.6296, 0.6174], ["O", "4e", 0.4809, 0.0917, 0.3055]], "relaxed_in": "r²SCAN", "starting_structure": "a measured one from the Crystallography Open Database"}, "ground_state": {"method": "r²SCAN", "program": "our DFT code", "energy_above_hull_meV_per_atom": 0, "magnetic_order": "none"}, "notes_on_the_results": {"notes": ["VASP then ran DD-RSH-CAM on three of the defect's structures and on the perfect cell, with the atoms held. Those are the states that were stable in r²SCAN or might become so, and the hybrid hasn't tested any other charge. The valence-band top is the perfect cell's highest level, moved by r²SCAN's step from its k-point to the true top, and the gap of 7.6 eV is DD-RSH-CAM's by our DFT code. DD-RSH-CAM's share of exact exchange falls from 100% at short range to 35% at long range, which is the inverse of the crystal's electronic permittivity, and is half way between at 0.4 Å.", "As the Fermi level rises through the gap, the defect's charge goes from +1 to −1. (+1/−1) lies 7.06 eV above the valence-band top and 0.55 eV below the conduction-band bottom. It takes more than one electron at once (negative U), and there the charge 0 lies 0.44 eV higher by a hydrogen-like estimate.", "Counting from the valence-band top, the study from r²SCAN's energies, in HSE06's gap of 5.1 eV, has (+1/0) at 4.70 eV; (0/−1) unsettled at 4.97 eV. That puts (+1/0) 0.45 eV below HSE06's conduction-band bottom. That study's energy at a charge of 0 isn't plain r²SCAN's, whose self-interaction tends to spread a carrier. The trapped electron's energy is taken from its orbital, as calculated in the same structure without that carrier. Not all of that study's levels are settled.", "At a charge of +1, it has 4 O at 1.63 Å, where Ga had 4 O at 1.81 to 1.85 Å. At a charge of −1, it has 4 O at 1.64 Å, where Ga had 4 O at 1.81 to 1.85 Å, and lies 0.4 Å off the site, and one O atom has moved 1.2 Å off its site.", "At a charge of −1, DD-RSH-CAM leaves a force of 2.3 eV/Å, net of any in the perfect cell, on an atom, so that state might gain up to some tenths of an eV by relaxing. With self-interaction taken out, the study in r²SCAN traps an electron 0.45 eV from the conduction-band bottom, at a charge of 0. Methods can differ by half an eV or more on such a carrier, even on one structure.", "At a charge of −1 the extra electrons spread widely from each of the search's usual starting structures that settled in PBEsol, whose conduction band lies too low. So four distorted starting structures were relaxed again at a k-point where that band lies 0.53 eV higher. The lowest structure that kept those electrons localised was relaxed in r²SCAN at the usual k-point, and kept them there too.", "A charge of 0 came out stable in r²SCAN, and here its energy is only an estimate, so the level that skips it may be false."]}, "run_times": {"this_property": ["Our DFT code, r²SCAN DFPT permittivity and Born charges with their ground state (52 atoms, 16 k-points, further k-points of its own for the field's response): 74 s on 16 vCPUs (AMD EPYC).", "Our DFT code, RPA@r²SCAN dielectric matrix at one q-point with its ground state (52 atoms, 1 k-point, 3,201 empty bands, 100 eV screening cutoff): 3.0 min on 16 vCPUs (AMD EPYC).", "Our DFT code, DD-RSH-CAM single point (52 atoms, 8 k-points): 3.3 min on 32 vCPUs (AMD EPYC).", "Our DFT code, r²SCAN single point (52 atoms, 16 k-points): 18 s on 16 vCPUs (AMD EPYC).", "Our DFT code, HSE06 single point (52 atoms, 8 k-points): 2.4 min on 32 vCPUs (AMD EPYC).", "Our DFT code, r²SCAN single point with band energies (52 atoms, 36 k-points, bands at 4 k-points): 25 s on 16 vCPUs (AMD EPYC).", "Our DFT code, r²SCAN DFPT Γ-point phonons, permittivity and Born charges with their ground state (52 atoms, 16 k-points, further k-points of its own for the field's response): 5.2 min on 16 vCPUs (AMD EPYC).", "pydefect, finite-size charge corrections, 20 runs: 1 to 3 s each on 4 vCPUs (AMD EPYC), summing to 40 s.", "Its runs, timed or not, include those on the perfect crystal, and the semilocal search for the defect's structures."]}}